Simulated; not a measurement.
{"material": "amorphous Si₇₄C₁₃N₁₃ at 2.398 g/cm³", "family": "covalent amorphous films", "design": {"base": "Si", "second": "N", "second_percent": 13, "third": "C", "third_percent": 13, "fourth": null, "fourth_percent": 0, "packing": 96}, "nominal_atomic_percent": {"C": 13.0, "N": 13.0, "Si": 74.0}, "method": "One cell of this glass, which learned potentials quenched from the melt and DFT then relaxed. One cell's values scatter about the glass's. Springs hindered gas molecules from forming while it was hot, and where there is Si they also hinder any O from bonding to C or H. The density is an input. So fast a quench leaves far more dangling bonds than a real film has, and the composition may really crystallise or unmix. VASP then calculated the cells in r²SCAN+rVV10 at one k-point, without spin. A cell counts as relaxed if no force is over 0.15 eV/Å. A learned potential proposes how the ions follow a strain or a field, and directions in which it slides are pinned. That can leave one cell's modulus a fifth too high. The moduli are Voigt's averages, an upper bound. Neighbours are counted within 0.4 Å of the sum of their covalent radii but not across four-membered rings, and their means are over the atoms other than hydrogen. The mean bond length averages each kind of bond's median, and leaves out bonds to hydrogen. The formation energy is from the elements' crystals and molecules, whose runs had their own cutoff and k-meshes, with no correction. The electrons' responses are plain r²SCAN's. The spectrum is of independent electrons on a finer mesh, with the empty bands raised by HSE06's shift. The index is at 633 nm, from ε∞ in a finite field, with that spectrum's dispersion. A defect's absorption can pull a cell's index below √ε∞.", "check_against_measurements": {"summary": "Against measurements on deposited films, at their measured densities, this method's mean error, and its root-mean-square error in a change, were: Young's modulus 15% high and 31% (9 cases, and 4 with no value); index 31% high and 76% (10 cases, and 7 with no value); dielectric constant κ 4% low and 23% (13 cases, and 1 with no value). Over amorphous materials of all sorts, they were 1% high and 2% for 50 bond lengths, and 1% high and 13% for 53 coordination numbers. The index did no better than predicting no change. No formation energy or thermal conductivity was compared.", "properties": {"Young's modulus": {"bar": "missed, with an error in a change of 31%, against a bar of 22% and 143% for predicting no change", "least_change_taken_as_resolved": "37%"}, "dielectric constant κ": {"bar": "missed, with an error in a change of 23%, against a bar of 15% and 40% for predicting no change", "least_change_taken_as_resolved": "27%"}, "mean bond length": {"bar": "missed, with an error in a change of 2.7% among films, against a bar of 2% and 22% for predicting no change", "least_change_taken_as_resolved": "4%"}, "mean coordination number": {"bar": "missed, with an error in a change of 13% (15% among films), against a bar of 10% and 69% for predicting no change", "least_change_taken_as_resolved": "17%"}}, "failed": {"refractive index": "an error in a change of 76%, against a bar of 3.5% and 18% for predicting no change"}}, "atoms_in_the_cell": {"C": 13, "N": 14, "Si": 76}, "density_g_per_cm3": 2.398, "youngs_modulus_gpa": 138.524, "mean_coordination": 3.67, "mean_bond_length_angstrom": 2.121, "formation_energy_ev_per_atom": 0.036, "pressure_gpa": -4.751, "bulk_modulus_gpa": 74.826, "shear_modulus_gpa": 58.132, "hse06_gap_between_levels_at_gamma_ev": 0.67, "failures": ["It gave no response to a field. Its ε∞ was very uneven or far too large, as a level in the gap can make it, and is left out."], "structure_from_the_learned_potential": {"cubic_cell_side_angstrom": 11.986, "positions_angstrom": {"C": [[10.767, 1.412, 2.282], [1.376, 5.268, 8.516], [8.794, 2.464, 4.635], [4.858, 6.019, 9.026], [10.568, 5.49, 2.216], [11.862, 11.051, 4.472], [4.656, 11.504, 9.549], [5.044, 7.265, 11.67], [0.187, 0.574, 11.362], [9.605, 10.548, 2.262], [9.104, 0.117, 11.605], [4.259, 9.682, 7.194], [3.764, 8.209, 4.381]], "N": [[2.549, 10.987, 0.104], [0.624, 11.226, 2.013], [4.88, 10.395, 0.306], [2.573, 7.683, 7.143], [7.982, 11.514, 4.667], [6.298, 8.717, 9.352], [6.732, 10.485, 2.43], [9.995, 0.284, 6.704], [3.434, 8.896, 9.712], [7.562, 6.401, 10.482], [3.491, 3.729, 9.809], [2.599, 8.392, 0.743], [7.942, 1.019, 2.156], [2.441, 6.442, 10.63]], "Si": [[4.026, 11.603, 11.346], [3.199, 5.41, 9.415], [3.297, 7.826, 11.181], [1.223, 7.965, 1.832], [7.231, 3.56, 4.855], [1.524, 11.31, 3.554], [0.265, 6.846, 5.057], [5.951, 7.075, 10.021], [0.488, 4.055, 11.783], [10.585, 1.225, 0.181], [7.031, 3.686, 7.219], [0.867, 11.11, 0.32], [6.328, 0.504, 9.443], [3.564, 2.738, 5.092], [0.249, 4.567, 2.084], [6.908, 10.186, 5.239], [9.087, 2.226, 2.736], [10.924, 7.281, 10.852], [10.916, 7.174, 1.282], [2.337, 1.546, 3.472], [3.77, 1.75, 0.305], [9.981, 8.768, 2.825], [0.053, 2.551, 5.7], [9.212, 4.45, 1.3], [3.486, 4.95, 5.927], [7.894, 8.52, 6.481], [6.998, 5.886, 4.145], [5.257, 5.488, 0.374], [4.642, 3.562, 11.122], [7.503, 0.701, 0.456], [4.066, 8.098, 6.208], [1.714, 6.194, 6.924], [6.736, 1.375, 7.28], [1.496, 1.959, 11.39], [3.661, 6.399, 3.986], [11.729, 11.586, 9.724], [3.487, 9.895, 3.709], [6.267, 9.002, 3.21], [0.025, 9.057, 4.03], [4.419, 1.204, 2.442], [10.413, 3.063, 8.967], [8.057, 11.447, 2.943], [9.139, 4.629, 7.755], [4.667, 10.845, 5.731], [1.275, 11.191, 7.956], [8.937, 6.817, 9.479], [6.573, 10.414, 0.688], [8.453, 11.515, 9.821], [6.159, 6.938, 6.139], [11.676, 0.092, 6.069], [9.38, 10.412, 0.367], [9.985, 0.685, 8.455], [8.748, 7.479, 4.415], [11.27, 9.647, 11.106], [5.219, 5.287, 2.701], [0.819, 5.888, 10.273], [6.395, 7.956, 0.88], [0.21, 2.476, 3.131], [5.337, 5.246, 7.474], [6.619, 2.287, 10.925], [3.364, 0.453, 8.397], [4.545, 1.077, 6.456], [9.997, 3.743, 5.506], [10.343, 5.738, 4.157], [10.282, 3.385, 11.376], [8.562, 0.803, 5.736], [8.005, 9.009, 8.865], [2.428, 2.411, 9.315], [7.546, 5.922, 0.231], [0.72, 3.488, 8.042], [11.082, 11.589, 2.779], [5.309, 3.083, 3.537], [3.433, 9.896, 1.185], [2.647, 9.136, 8.098], [1.546, 6.131, 3.2], [4.871, 9.689, 9.009]]}}, "structure_relaxed_by_dft": {"cubic_cell_side_angstrom": 11.986, "positions_angstrom": {"C": [[10.727, 1.4, 2.255], [1.403, 5.288, 8.481], [8.808, 2.434, 4.644], [4.92, 5.976, 9.089], [10.595, 5.486, 2.211], [11.795, 11.009, 4.463], [4.667, 11.513, 9.556], [5.031, 7.25, 11.701], [0.172, 0.587, 11.346], [9.523, 10.523, 2.262], [9.082, 0.14, 11.594], [4.294, 9.708, 7.188], [4.078, 8.292, 4.277]], "N": [[2.541, 11.018, 0.112], [0.578, 11.22, 2.007], [4.872, 10.382, 0.305], [2.651, 7.704, 7.036], [7.98, 11.485, 4.684], [6.322, 8.737, 9.39], [6.603, 10.436, 2.509], [10.003, 0.279, 6.712], [3.446, 8.879, 9.67], [7.599, 6.449, 10.548], [3.511, 3.704, 9.728], [2.573, 8.412, 0.734], [7.886, 0.985, 2.169], [2.457, 6.437, 10.612]], "Si": [[4.035, 11.591, 11.343], [3.238, 5.405, 9.406], [3.302, 7.824, 11.167], [1.197, 7.965, 1.828], [7.274, 3.56, 4.907], [1.454, 11.253, 3.555], [0.271, 6.818, 5.058], [5.969, 7.092, 10.063], [0.482, 4.098, 11.751], [10.562, 1.235, 0.16], [7.067, 3.643, 7.276], [0.855, 11.127, 0.312], [6.334, 0.499, 9.431], [3.576, 2.781, 5.165], [0.296, 4.579, 2.065], [6.916, 10.172, 5.291], [9.046, 2.203, 2.732], [10.972, 7.298, 10.863], [10.917, 7.177, 1.281], [2.223, 1.504, 3.667], [3.676, 1.768, 0.144], [9.933, 8.742, 2.808], [0.099, 2.504, 5.716], [9.205, 4.437, 1.322], [3.559, 5.006, 5.926], [7.931, 8.499, 6.5], [7.01, 5.877, 4.168], [5.228, 5.438, 0.335], [4.71, 3.548, 11.005], [7.486, 0.699, 0.45], [4.189, 8.118, 6.186], [1.757, 6.21, 6.875], [6.766, 1.344, 7.276], [1.441, 2.002, 11.336], [3.736, 6.432, 3.947], [11.71, 11.588, 9.717], [3.415, 9.951, 3.717], [6.073, 8.946, 3.376], [11.983, 9.013, 3.993], [4.13, 1.608, 2.37], [10.442, 3.068, 8.954], [7.965, 11.399, 2.961], [9.189, 4.627, 7.705], [4.687, 10.884, 5.722], [1.287, 11.152, 7.966], [8.962, 6.878, 9.562], [6.552, 10.244, 0.76], [8.468, 11.557, 9.801], [6.194, 6.898, 6.192], [11.677, 0.047, 6.073], [9.273, 10.441, 0.375], [10.001, 0.71, 8.453], [8.766, 7.448, 4.407], [11.229, 9.669, 11.131], [5.254, 5.296, 2.673], [0.844, 5.902, 10.236], [6.339, 7.862, 1.005], [0.162, 2.469, 3.067], [5.4, 5.213, 7.522], [6.717, 2.324, 10.872], [3.358, 0.45, 8.403], [4.559, 1.107, 6.477], [10.049, 3.717, 5.468], [10.363, 5.717, 4.156], [10.275, 3.403, 11.377], [8.564, 0.778, 5.739], [8.019, 9.025, 8.897], [2.419, 2.399, 9.277], [7.511, 5.882, 0.274], [0.744, 3.495, 8.011], [11.014, 11.572, 2.766], [5.336, 3.125, 3.614], [3.411, 9.907, 1.172], [2.67, 9.127, 8.052], [1.589, 6.161, 3.218], [4.891, 9.693, 8.998]]}}, "run_times": ["melt and quenches on learned NEPs in LAMMPS, and an anneal on PET-MAD-S 1.6, 6 runs (97 to 103 atoms): 2,041 to 3,429 s each on 4 vCPUs (AMD EPYC, Intel Xeon).", "r²SCAN+rVV10 relaxation in VASP, 6 runs (97 to 103 atoms): 375 to 1,212 s each on 16 vCPUs (AMD EPYC, Intel Xeon).", "r²SCAN response to a field in VASP, with no result, 3 runs: 51 to 83 s each on 16 vCPUs (AMD EPYC).", "r²SCAN+rVV10 elastic constants in VASP, 6 runs (97 to 103 atoms): 799 to 1,373 s each on 16 vCPUs (AMD EPYC).", "HSE06 levels in VASP, 4 runs (97 to 103 atoms): 86 to 157 s each on 16 vCPUs (AMD EPYC).", "r²SCAN optical spectrum in VASP, 4 runs (97 to 103 atoms): 417 to 674 s each on 16 vCPUs (AMD EPYC).", "r²SCAN response to a field in VASP (103 atoms): 3,494 s on 16 vCPUs (AMD EPYC).", "a step, with no result: 9,204 s on 16 vCPUs (AMD EPYC).", "r²SCAN+rVV10 force constants in VASP (103 atoms): 518 s on 16 vCPUs (Intel Xeon)."]}